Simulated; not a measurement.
{"formula": "IrN2", "space_group": "P2_1/c", "property": "elastic stiffness", "method": {"name": "r²SCAN, from the stresses under strains of about 1% with the atoms relaxed, at 0 K", "program": "dft", "known_error": "In our tests of r²SCAN on semiconductors and insulators without moments, the bulk modulus was typically 6% from the measured one (167 crystals), and the shear modulus 4%, mostly too high (57)."}, "notes": ["The constants are the independent ones, in Voigt's notation, with x along a and y in the plane of a and b.", "The first three moduli are a polycrystal's, as Hill's means of Reuss's and Voigt's bounds, and they give the sound speeds and the Debye temperature. The hydrostatic bulk modulus is a single crystal's, in the limit of zero pressure. The minimum conductivity is Cahill's estimate of what vibrations alone would carry in the same solid fully disordered, at high temperature, and isn't the crystal's.", "An elastically stable crystal can still have unstable vibrations.", "The values leave out spin–orbit coupling."], "caution": "The crystal's structure or ground state is in some doubt; see the notes after the results.", "structure": {"cell": {"a": 4.837, "b": 4.899, "c": 4.877, "beta": 108.02}, "sites": [["Ir", "4e", 0.2327, 0.0004, 0.2203], ["N", "4e", 0.185, 0.0977, 0.7999], ["N", "4e", 0.3249, 0.5869, 0.1585]], "relaxed_in": "r²SCAN", "starting_structure": "a calculated one from the Open Quantum Materials Database"}, "values": {"bulk_modulus_GPa": 367, "shear_modulus_GPa": 226, "young_modulus_GPa": 562, "poisson_ratio": 0.25, "elastically_stable": true, "elastic_constants_GPa": {"C11": 798, "C12": 138, "C13": 181, "C22": 868, "C23": 121, "C33": 780, "C44": 156, "C55": 206, "C66": 176, "C15": 16.6, "C25": -29.7, "C35": -73.3, "C46": -33.9}, "density_g_per_cm3": 13.3, "hydrostatic_bulk_modulus_GPa": 365, "bulk_modulus_bounds_GPa": [365, 370], "shear_modulus_bounds_GPa": [210, 241], "universal_anisotropy_index": 0.77, "bulk_over_shear_modulus": 1.63, "young_moduli_along_x_y_z_GPa": [736, 830, 703], "linear_compressibilities_along_x_y_z_per_TPa": [0.87, 0.89, 0.98], "longitudinal_sound_speed_km_per_s": 7.08, "transverse_sound_speed_km_per_s": 4.12, "mean_sound_speed_km_per_s": 4.57, "debye_temperature_K": 650, "minimum_lattice_thermal_conductivity_W_per_m_K": 1.9}, "measured": ["Measured: bulk modulus 428 GPa."], "ground_state": {"method": "r²SCAN", "program": "dft", "energy_above_hull_meV_per_atom": 323, "magnetic_order": "none"}, "notes_on_the_results": {"notes": ["The remaining notes are on the crystal's structure and ground state.", "Learned potentials relaxed some other structures of this formula and put them higher, and DFT didn't calculate them, so one may still be lower.", "At its size, the gap in r²SCAN is typically 20 to 40% too narrow, by our tests, and can be under half the real one."]}, "run_times": {"this_property": ["r²SCAN relaxation in a fixed cell for the elastic constants, 2 runs (12 atoms, 504 k-points, 6 steps): 3 to 4 s each on one H100 GPU.", "r²SCAN relaxation in a fixed cell for the elastic constants, 6 runs (12 atoms, 504 k-points): from 26 s to 2.1 min (both of those: 6 steps) on 4 vCPUs, summing to 6.6 min.", "Together these used 26 vCPU-minutes and 8 s of an H100."]}}